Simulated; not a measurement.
{"formula": "AcPdRuO6", "space_group": "P-31c", "property": "electric field gradients and quadrupole couplings", "method": {"name": "r²SCAN", "program": "dft", "known_error": "In our tests on 74 crystals, none a known magnet or with a U, 83 quadrupole couplings lay typically 10% from the measured ones, but small ones can be far off, and in four salts with nearly degenerate d orbitals Fe's Mössbauer splittings were mostly 1.6 to 3 times too large."}, "notes": ["The gradients are for atoms at rest. Vzz is the tensor's principal value of largest size. A coupling is the size of eQVzz/h, for the isotope's tabulated quadrupole moment Q (Stone, IAEA, INDC(NDS)-0833, 2021).", "We haven't compared a gradient at Ac with measurement, so the known error doesn't cover it.", "The gradients are those of the magnetic state, whose order, uneven filling of the orbitals or slight distortion can give a site a gradient or an asymmetry that the structure's symmetry forbids. Where it makes a site's atoms differ, the largest is given. An NQR line leaves out the hyperfine field of that order, which would split it.", "The values leave out spin–orbit coupling.", "The remaining notes are on the crystal's structure and ground state.", "The magnetic orders were compared without spin–orbit coupling, which is strong on Ru, and can change which is lowest.", "r²SCAN can choose the wrong magnetic order, or give one to a crystal that really has none."], "caution": "Some of these results are doubtful; see the notes after them.", "values": {"sites": {"Pd": {"Vzz_1e21_V_per_m2": null}, "Ac": {"Vzz_1e21_V_per_m2": -29.5, "asymmetry": 0.0}, "Ru": {"Vzz_1e21_V_per_m2": 3.57, "asymmetry": 0.0, "isotope": "101Ru", "quadrupole_coupling_size_MHz": 39.7, "highest_NQR_line_MHz": 11.9}, "O": {"Vzz_1e21_V_per_m2": -8.36, "asymmetry": 0.93, "Vzz_axis": "at 89° to its shortest bond (to Ru)", "isotope": "17O", "quadrupole_coupling_size_MHz": 5.17, "highest_NQR_line_MHz": 1.38}}}, "structure": {"cell": {"a": 5.214, "c": 10.753}, "sites": [["Pd", "2c", "1/3", "2/3", 0.25], ["Ac", "2b", 0, 0, 0], ["Ru", "2d", "2/3", "1/3", 0.25], ["O", "12i", 0.0068, 0.3745, 0.6488]], "relaxed_in": "r²SCAN", "starting_structure": "a calculated one from the Alexandria database"}, "ground_state": {"method": "r²SCAN", "program": "dft", "energy_above_hull_meV_per_atom": 0, "magnetic_order": "antiferromagnetic"}, "notes_on_the_results": {"notes": ["In 10²¹ V/m², Vzz comes out as −0.15 (asymmetry 0.00) at Pd. That isn't given as a value, since it's what is left of large parts that cancel, on which our codes have disagreed.", "By Löwdin's projections, O's p orbital along the axis of Vzz holds 1.75 electrons, and the two across it 1.55 each on average. These counts move charge from anions to cations, so they compare only between sites with like neighbours, and to about 0.03 electron. In our tests such counts followed large changes of a gradient, but not always those of about 10%.", "Where the asymmetry is near 1, Vzz's sign and axis say little.", "The remaining notes are on the crystal's structure and ground state.", "Without a U, the gap in r²SCAN of a compound with moments on an open d shell can be several times too narrow."]}, "run_times": {"this_property": ["r²SCAN single point with electric field gradients (18 atoms, 196 k-points, spin-polarised): 30 s on 16 vCPUs (Intel Xeon).", "r²SCAN single point (18 atoms, 196 k-points, spin-polarised): 25 s on 16 vCPUs (AMD EPYC).", "Together these used 15 vCPU-minutes."]}}